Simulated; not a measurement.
{"formula": "Sr3Bi2Te2S4", "space_group": "R-3m", "property": "spin–orbit splittings at the band edges", "method": {"name": "r²SCAN with spin–orbit coupling", "program": "dft", "known_error": "In our tests on 11 semiconductors with no atom heavier than tellurium, r²SCAN's split-off energies were typically 5% under the measured ones (in Carrier and Wei, arXiv:cond-mat/0403409), while its gaps are usually too narrow, and its spin splittings have had only one test against measurement (Sakano et al., arXiv:1205.3005)."}, "notes": ["The bands, and so the gap, were made self-consistent with spin–orbit coupling, with no atom moved.", "The crystal has an inversion, which with time reversal keeps every level twofold, so no band's spins are split.", "The remaining notes are on the crystal's structure and ground state.", "The ground state's two gaps alone don't show whether spin–orbit coupling has inverted the bands.", "Without spin–orbit coupling, the gap in r²SCAN+rVV10 of a compound of Pb, Bi or Po can be far wider than the real one, as it is in PbTe and Bi₂Te₃.", "With spin–orbit coupling a gap in r²SCAN+rVV10 is usually too narrow, unless the bands are inverted, so it needn't be nearer the real one than the gap without."], "caution": "Some of these results are doubtful; see the notes after them.", "structure": {"cell": {"a": 4.261, "c": 61.865}, "sites": [["Sr", "3a", 0, 0, 0], ["Sr", "6c", 0, 0, 0.2773], ["Bi", "6c", 0, 0, 0.4458], ["Te", "6c", 0, 0, 0.1923], ["S", "6c", 0, 0, 0.0835], ["S", "6c", 0, 0, 0.3614]], "relaxed_in": "r²SCAN+rVV10", "starting_structure": "a calculated one, made by putting other elements into a structure from the Materials Project or the Crystallography Open Database and relaxing it with the learned potential PET-OMat"}, "values": {"r²SCAN_gap_without_the_coupling_eV": 1.35, "r²SCAN_gap_with_the_coupling_eV": 0.45, "valence_top_at": "Γ", "conduction_bottom_at": "Γ", "valence_spin_splitting_meV": 0, "valence_spin_splitting_coefficient_α_eV_Å": 0, "conduction_spin_splitting_meV": 0, "conduction_spin_splitting_coefficient_α_eV_Å": 0}, "ground_state": {"method": "r²SCAN+rVV10", "program": "dft", "energy_above_hull_meV_per_atom": 12, "magnetic_order": "none"}, "notes_on_the_results": {"notes": ["In so narrow a gap the coupling may have inverted the bands, which this calculation doesn't check.", "Without the coupling, neither edge is a threefold level that lies clear of the other bands, so no split-off energy is given."]}, "run_times": {"this_property": ["r²SCAN single point, 2 runs (11 atoms): 8 s (49 k-points) and 17 s (169 k-points) on 4 vCPUs (AMD EPYC).", "r²SCAN single point with band energies, 3 runs (11 atoms, 49 k-points): from 7 s (bands at 8 k-points) to 17 s (bands at 35 k-points) on 4 vCPUs (AMD EPYC), summing to 33 s.", "r²SCAN+SOC single point with band energies (11 atoms, 49 k-points, with a search for the band edges over many further k-points): 16 s on 16 vCPUs (AMD EPYC).", "Together these used 8.1 vCPU-minutes."]}}